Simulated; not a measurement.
{"formula": "Hf2MnZn6", "space_group": "P-3m1", "property": "plasma frequency and Fermi velocity", "method": {"name": "r²SCAN", "program": "The DFT code and BoltzTraP2 26.3.1", "known_error": "In our tests on 28 metals, its plasma frequencies missed the measured ones by 13% in the median and were mostly too high, most of all in the magnets Fe and FeSn, at 1.7 and 2.6 times the measured."}, "notes": ["BoltzTraP2 interpolated the bands from 1469 irreducible k-points. The sums over the Fermi surface are at 300 K, without spin–orbit coupling, averaged over magnetic domains. The plasma frequency is Drude's, unscreened. All electrons are taken to have one mean free path λ, which isn't calculated. Correlations that make electrons heavier are left out.", "These are the figures of the magnetic order that is given, and can change much with that order.", "The remaining notes are on the crystal's structure and ground state.", "A non-collinear magnetic order, of which none was calculated, may be lower.", "r²SCAN can give a metal moments that are too large, or that the real one lacks, and can choose the wrong order."], "caution": "The crystal's structure or ground state is in some doubt; see the notes after the results.", "values": {"plasma_frequency_eV": 2.74, "rms_fermi_velocity_1e5_m_per_s": 2.96, "resistivity_times_mean_free_path_1e-16_ohm_m2": 21.5, "lowest_plasma_frequency_eV": 2.39, "highest_plasma_frequency_eV": 2.9, "resistivity_times_mean_free_path_along_best_axis_1e-16_ohm_m2": 19.9, "resistivity_times_mean_free_path_along_worst_axis_1e-16_ohm_m2": 25.4}, "structure": {"cell": {"a": 5.41, "c": 5.572}, "sites": [["Hf", "2d", "1/3", "2/3", 0.1297], ["Mn", "1a", 0, 0, 0], ["Zn", "6i", 0.1782, 0.8218, 0.6692]], "relaxed_in": "r²SCAN", "starting_structure": "a calculated one from the Alexandria database"}, "ground_state": {"method": "r²SCAN", "program": "dft", "energy_above_hull_meV_per_atom": 47, "magnetic_order": "antiferromagnetic"}, "notes_on_the_results": {"notes": ["The plasma frequency is 2.90 eV in the ab plane and 2.39 along c, with a root mean square of 2.74. On their own k-mesh, these sums have 0.52 states per eV and atom at the Fermi level.", "The resistivity times λ is 19.9 × 10⁻¹⁶ Ω m² in the ab plane and 25.4 along c, with a harmonic mean of 21.5.", "The remaining notes are on the crystal's structure and ground state.", "In its magnetic order, a distortion strains the crystal by up to 0.5% and shifts atoms by up to 0.01 Å, which is averaged out in the structure that is given."]}, "run_times": {"this_property": ["r²SCAN single point with band energies, 8 runs (18 atoms, 360 k-points, spin-polarised): from 46 s (bands at 82 k-points) to 2.5 min (bands at 735 k-points) on 16 vCPUs, summing to 14 min.", "BoltzTraP2, band interpolation and Boltzmann transport, 4 runs (18 atoms, 16 bands): from 3 s (82 irreducible k-points) to 11 s (1,469 irreducible k-points) on 4 vCPUs (AMD EPYC), summing to 21 s.", "Together these used 3.7 vCPU-hours."]}}